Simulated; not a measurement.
{"formula": "NbMnRu2", "space_group": "Fm-3m", "property": "magnetic ground state among collinear orders", "method": {"name": "r²SCAN", "program": "dft", "known_error": "On metals of V to Ni other than oxides and halides in our tests, it told rightly whether a magnet has a net moment or is an antiferromagnet in 82 of 96, made strong magnets' net moments 14% too large on average, and gave moments to 13 of 22 that have no magnetic order. Its competing phases and elements may have used any of our builds. Put on one zero, their energies agreed within 0.13 meV per atom in nine of ten, but about one magnetic run in fifty ended in another state."}, "notes": ["The moments are spins alone, and a site's is that within a sphere whose radius is about 0.4 of its atom's shortest bond.", "Plain r²SCAN's moments in the antiferromagnetic metals that we tested were about right where the measured ones are large, but 1 to 2 μB too high where those are about 2 μB or less. Plain r²SCAN also gives moments, small or large, to many metals that have no magnetic order."], "caution": "Some of these results are doubtful; see the notes after them.", "structure": {"cell": {"a": 6.186}, "sites": [["Nb", "4a", 0, 0, 0], ["Mn", "4b", 0.5, 0.5, 0.5], ["Ru", "8c", 0.25, 0.25, 0.25]], "relaxed_in": "r²SCAN", "starting_structure": "a calculated one from the Materials Project"}, "values": {"magnetic_order": "antiferromagnetic", "kind_of_order_is_decided_in_this_method": false, "net_moment_μB_per_formula_unit": 0.0, "site_moments_μB": {"Mn": [3.83, -3.83], "Ru": [0.25, -0.25]}, "list_of_orders": [{"order": "parallel spins", "energy_meV_per_magnetic_atom": 0}, {"order": "the ground state's order (spins opposed in half of the Mn–Mn pairs at 4.37 Å and all at 6.18 Å)", "energy_meV_per_magnetic_atom": 3.9}, {"order": "spins opposed in half of the Mn–Mn pairs at 4.37 Å and 2/3 at 6.18 Å", "energy_meV_per_magnetic_atom": 33}, {"order": "spins opposed in 2/3 of the Mn–Mn pairs at 4.37 Å and 1/3 at 6.18 Å", "energy_meV_per_magnetic_atom": 61}]}, "ground_state": {"method": "r²SCAN", "program": "dft", "energy_above_hull_meV_per_atom": 0}, "notes_on_the_results": {"notes": ["By their coarse meshes of k-points, the list's energies can be several meV off.", "The magnetic order is undecided, since the lowest states are too close to rank with confidence. One of them has a net moment of 4.2 μB per formula unit, and the values are for another. Spins are opposed in half of the Mn–Mn pairs at 4.37 Å and in all at 6.19 Å. The spins form alternating (111) layers, 3.6 Å apart.", "This is the lowest state found from five collinear starts. The list's distances and energies, per Mn, are from rougher runs with fewer k-points, on the structure relaxed from parallel spins. With the two compared states relaxed and with the full k-points, this state lies 1.9 meV per Mn below parallel spins. The list leaves out further states, from +122 up.", "In its magnetic order, a distortion strains the crystal by up to 0.5%, which is averaged out in the structure that is given."]}}